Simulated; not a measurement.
{"formula": "MgHgS2", "space_group": "P-4m2", "property": "band gap", "method": {"name": "HSE06, without phonons or spin–orbit coupling, but for the values that name the coupling", "program": "dft", "known_error": "In our tests on 150 semiconductors to which it gave 1 to 4 eV, HSE06 missed the measured gap by 0.3 eV on average, and was up to about 1 eV too narrow in ionic ones."}, "notes": ["The change that spin–orbit coupling makes to the gap is from HSE06 made self-consistent with it."], "structure": {"cell": {"a": 4.121, "c": 5.711}, "sites": [["Mg", "1a", 0, 0, 0], ["Hg", "1c", 0.5, 0.5, 0.5], ["S", "2g", 0, 0.5, 0.233]], "relaxed_in": "r²SCAN", "starting_structure": "a calculated one, made by putting other elements into a structure from the Materials Project or the Crystallography Open Database and relaxing it with the learned potential PET-OMat"}, "values": {"band_gap_eV": 2.08, "gap_type": "direct", "valence_top_at": "Γ", "conduction_bottom_at": "Γ", "least_direct_gap_eV": 2.08, "band_gap_with_spin_orbit_eV": 2.07, "least_direct_gap_with_spin_orbit_eV": 2.07}, "ground_state": {"method": "r²SCAN", "program": "dft", "energy_above_hull_meV_per_atom": 37, "band_gap_eV": 1.52, "band_gap_with_spin_orbit_eV": 1.51, "magnetic_order": "none"}, "run_times": {"this_property": ["HSE06 single point with band energies (4 atoms, 108 k-points, bands at 2 k-points): 10 s on 16 vCPUs (AMD EPYC).", "HSE06 single point (4 atoms, 32 k-points): 6 s on 16 vCPUs (AMD EPYC).", "HSE06+SOC single point (4 atoms, 32 k-points): 16 s on 16 vCPUs (AMD EPYC).", "Together these used 8.5 vCPU-minutes."]}}